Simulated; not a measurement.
{"property": "binding energies and charge levels of a defect pair", "host": "zinc-blende GaAs", "formula": "GaAs", "space_group": "F-43m", "defect": "C on a site of As next to a vacancy of As", "symbol": "C_As–v_As", "method": "The defects' values and the gaps are calculated by DFT, and not measured. The main ones are the hybrid HSE06's, with r²SCAN's beside them where those were obtained. The program is the DFT code, a plane-wave PAW code, at 420 eV, with one mean-value k-point in each supercell. In every functional the cell is held at r²SCAN's lattice, and the host's sites and the distances between them are r²SCAN's. At each charge r²SCAN relaxed many starts in the small cell (sites, bonds made or broken, spins and random moves), and the best of those in the main cell. HSE06 then relaxed the best few at the charges that might be stable, with further starts where a carrier might settle on one atom. In the main cell the lowest states' energies add r²SCAN's change from that k-point to a 2×2×2 mesh. Charged cells have Kumagai and Oba's correction (Phys. Rev. B 89, 195205), by our own code, with the static permittivity. Band edges are the perfect crystal's in the same functional, a hybrid's from a coarse mesh plus r²SCAN's change to a fine one, and they aren't shifted to the measured gap. As a check of the size, r²SCAN's lowest structures were relaxed again in the large cell. There is no spin–orbit coupling, dispersion term or vibrational energy. Each run's spin is collinear and fixed. Open shells with no net spin were tried only on dangling bonds in a covalent crystal, or where some moments had turned over by themselves. Holes on separate anions were mostly tried only with parallel spins, so their net spin is undecided.", "known_error": "Against 60 measured levels of pairs, most of them in Si and none a deep one in an oxide, this method's HSE06 missed by 0.09 eV on average and by at most 0.42, so close levels or spins may be in the wrong order, and 14 of the 60 came out metastable or at or beyond a band's edge. Against 18 measured binding energies HSE06 missed by 0.21 eV on average and by at most 0.74, nearly always binding too strongly. Other functionals' values weren't checked against measurements. Levels in wide-gap oxides and nitrides are probably less sure, since they move with the share of exact exchange. The large cell moved about 95% of r²SCAN's levels and bindings by 0.09 eV or less, though it tends to move a layered host's further. Searching 61 defects again, with three times the random moves, found a lower state in HSE06 for 5 of them, by 0.2 to 0.5 eV, and at 7 of 183 stable charges.", "definitions": "The two parts are nearest neighbours of their kinds of site, and an interstitial lies beside its partner or on an atom beside it. A binding energy is the separate parts' energy less the pair's, so it's positive where they attract. At a fixed charge the parts share it in the cheapest way that their counted states allow, which may leave a hole (h⁺) or an electron (e⁻) to the crystal. At a given Fermi level each has its own stable charge, and electrons come and go at that level. A neutral defect is the lowest of its neutral state and its charged ones with their carriers given to the crystal, at the band's edge or self-trapped. Each charge has the lowest sites, shape and spin that were found for it, so a level may join states on unlike sites. Levels are thermodynamic. Stable charges, structures and unlabelled values are HSE06's. A level at or just beyond an edge is of a localised state, and may lie inside the real gap, above all where HSE06's is too narrow. Another functional's values are for the same charges, from its own valence band, and may lie outside its own gap. They're left out where no such state was obtained in it, or its lowest isn't counted. A state isn't counted if a carrier has over 30% of its weight spread on the far half of the atoms, so shallow, hydrogen-like levels are missing, and such a donor or acceptor shows as charged across the gap. Nor is one in which the host breaks down at an extreme charge, by joining its anions with more holes than the parts bring or by further atoms leaving their sites, though most that have a milder charge's shape do count, as do most pairs with v_O at +2. Such states weren't searched in full. A state's energy is its cell's less the perfect cell's, with its electrons exchanged at the valence band's top and no reservoir for its atoms. Its nearest atoms are in Å from its middle. An atom's moment is the spin in its share of the cell, which can be a neighbour's dangling bond's. A small v is a vacancy.", "notes_with_values_in_HSE06_unless_they_name_another_method": ["Some of these results are doubtful; see the notes after them."], "band_gap_eV": {"HSE06": 1.35, "r2SCAN": 0.96}, "binding_energies": {"at_fixed_charge": [{"reaction": "C_As(-1) + v_As(+3) → C_As–v_As(+2)", "binding_eV": {"HSE06": 0.95, "r2SCAN": 0.91, "r2SCAN_in_the_large_cell": 0.87}}, {"reaction": "C_As(-1) + v_As(+1) → C_As–v_As(0)", "binding_eV": {"HSE06": 0.52, "r2SCAN": 0.5, "r2SCAN_in_the_large_cell": 0.5}}, {"reaction": "C_As(-1) + v_As(-1) → C_As–v_As(-2)", "binding_eV": {"HSE06": -0.17, "r2SCAN": -0.16, "r2SCAN_in_the_large_cell": -0.15}}], "by_fermi_level_in_HSE06": [{"fermi_level": "the valence band's top", "reaction": "C_As(-1) + v_As(+3) → C_As–v_As(+2)", "binding_eV": {"HSE06": 0.95}}, {"fermi_level": "mid-gap", "reaction": "C_As(-1) + v_As(+1) → C_As–v_As(0)", "binding_eV": {"HSE06": 0.52}}, {"fermi_level": "the conduction band's bottom", "reaction": "C_As(-1) + v_As(-1) → C_As–v_As(-2)", "binding_eV": {"HSE06": -0.17}}], "between_neutral_defects_in_HSE06": {"binding_eV": {"HSE06": 1.47}, "with_their_carriers_in_the_crystal": ["C_As(-1)"]}}, "stable_charges_in_HSE06": [2, 0, -2], "charge_transition_levels": [{"transition": "(+2/0)", "above_valence_band_eV": {"HSE06": 0.28, "r2SCAN": 0.05, "r2SCAN_in_the_large_cell": 0.04}, "below_conduction_band_in_HSE06_eV": 1.07}, {"transition": "(0/-2)", "above_valence_band_eV": {"HSE06": 1.12, "r2SCAN": 0.89, "r2SCAN_in_the_large_cell": 0.87}, "below_conduction_band_in_HSE06_eV": 0.23}], "levels_of_metastable_charges_between": [{"transition": "(+2/+1)", "above_valence_band_eV": {"HSE06": 0.49, "r2SCAN": 0.21}, "below_conduction_band_in_HSE06_eV": 0.86}, {"transition": "(+1/0)", "above_valence_band_eV": {"HSE06": 0.08, "r2SCAN": -0.11}, "below_conduction_band_in_HSE06_eV": 1.27}, {"transition": "(0/-1)", "above_valence_band_eV": {"HSE06": 1.16, "r2SCAN": 0.88, "r2SCAN_in_the_large_cell": 0.87}, "below_conduction_band_in_HSE06_eV": 0.19}, {"transition": "(-1/-2)", "above_valence_band_eV": {"HSE06": 1.09, "r2SCAN": 0.89, "r2SCAN_in_the_large_cell": 0.87}, "below_conduction_band_in_HSE06_eV": 0.26}], "parts_alone": {"C_As": {"stable_charges_in_HSE06": [-1], "charge_transition_levels": []}, "v_As": {"stable_charges_in_HSE06": [3, 1, -1], "charge_transition_levels": [{"transition": "(+3/+1)", "above_valence_band_eV": {"HSE06": 0.07, "r2SCAN": -0.16, "r2SCAN_in_the_large_cell": -0.15}, "below_conduction_band_in_HSE06_eV": 1.28}, {"transition": "(+1/-1)", "above_valence_band_eV": {"HSE06": 0.78, "r2SCAN": 0.56, "r2SCAN_in_the_large_cell": 0.55}, "below_conduction_band_in_HSE06_eV": 0.57}], "levels_of_metastable_charges_between": [{"transition": "(+3/+2)", "above_valence_band_eV": {"HSE06": 0.24, "r2SCAN": -0.03, "r2SCAN_in_the_large_cell": -0.03}, "below_conduction_band_in_HSE06_eV": 1.11}, {"transition": "(+1/0)", "above_valence_band_eV": {"HSE06": 0.95, "r2SCAN": 0.68, "r2SCAN_in_the_large_cell": 0.68}, "below_conduction_band_in_HSE06_eV": 0.4}, {"transition": "(0/-1)", "above_valence_band_eV": {"HSE06": 0.61, "r2SCAN": 0.43, "r2SCAN_in_the_large_cell": 0.41}, "below_conduction_band_in_HSE06_eV": 0.74}]}}, "states": [{"method": "HSE06, with r²SCAN's change to the finer mesh in its energy", "charge": 2, "stable_for_fermi_levels_eV": [0.0, 0.28], "net_spin_μB": 0, "structure": "One C lies on a 4-fold site of As, with 4 Ga at 1.97 to 2.08 Å. A 4-fold site of As is empty, 4.10 Å from the C.", "energy_eV": {"HSE06": 9468.552}, "of_which_Kumagai_Oba_correction_eV": 0.125, "nearest_atoms": ["C 1.45 -1.45 0.01", "Ga 0.49 -0.49 1.44", "Ga 0.24 -2.63 -1.14", "Ga 2.63 -0.24 -1.14", "Ga 2.66 -2.66 1.19", "Ga 0.28 3.15 -1.73", "Ga -3.15 -0.28 -1.73", "Ga -3.19 3.19 1.71"]}, {"method": "HSE06, with r²SCAN's change to the finer mesh in its energy", "charge": 1, "stable_for_fermi_levels_eV": null, "net_spin_μB": 1, "structure": "One C lies on a 4-fold site of As, with 4 Ga at 1.97 to 2.08 Å. A 4-fold site of As is empty, 4.09 Å from the C. Its largest moments, in μB, are 0.38 on Ga, 0.12 on Ga and 0.12 on Ga.", "energy_eV": {"HSE06": 9469.039}, "of_which_Kumagai_Oba_correction_eV": -0.022}, {"method": "HSE06, with r²SCAN's change to the finer mesh in its energy", "charge": 0, "stable_for_fermi_levels_eV": [0.28, 1.12], "net_spin_μB": 0, "structure": "One C lies on a 4-fold site of As, with 4 Ga at 1.97 to 2.07 Å. A 4-fold site of As is empty, 4.09 Å from the C.", "energy_eV": {"HSE06": 9469.117}, "of_which_Kumagai_Oba_correction_eV": 0, "nearest_atoms": ["C 1.44 -1.45 0.01", "Ga 0.47 -0.46 1.42", "Ga -2.49 2.80 1.00", "Ga -0.39 2.79 -1.08", "Ga 0.23 -2.62 -1.14", "Ga 2.56 -0.20 -1.17", "Ga 2.65 -2.65 1.19", "Ga -3.07 -0.17 -1.65"], "next_state_found": {"method": "HSE06, with r²SCAN's change to the finer mesh in its energy", "higher_by_eV": {"HSE06": 0.09}, "net_spin_μB": 0, "structure": "One C lies on a 4-fold site of As, with 4 Ga at 1.97 to 2.07 Å. A 4-fold site of As is empty, 4.08 Å from the C."}}, {"method": "HSE06, with r²SCAN's change to the finer mesh in its energy", "charge": -1, "stable_for_fermi_levels_eV": null, "net_spin_μB": 1, "structure": "One C lies on a 4-fold site of As, with 4 Ga at 1.98 to 2.06 Å. A 4-fold site of As is empty, 4.08 Å from the C. Of the host's other atoms, these have drawn together: Ga–Ga from 4.01 to 2.84 Å. Its largest moments, in μB, are 0.40 on Ga.", "energy_eV": {"HSE06": 9470.276}, "of_which_Kumagai_Oba_correction_eV": 0.184}, {"method": "HSE06, with r²SCAN's change to the finer mesh in its energy", "charge": -2, "stable_for_fermi_levels_eV": [1.12, 1.35], "net_spin_μB": 0, "structure": "One C lies on a 4-fold site of As, with 4 Ga at 2.03 to 2.04 Å. A 4-fold site of As is empty, 4.04 Å from the C. Of the host's other atoms, these have drawn together: Ga–Ga from 4.01 to 2.85 Å and Ga–Ga from 4.01 to 2.79 Å.", "energy_eV": {"HSE06": 9471.361}, "of_which_Kumagai_Oba_correction_eV": 0.536, "nearest_atoms": ["C 0.03 -1.45 -1.40", "Ga 0.87 -0.08 2.22", "Ga 0.97 2.91 0.41", "Ga -1.00 2.94 2.39", "Ga -1.19 -2.57 -2.58", "Ga 1.16 -0.19 -2.53", "Ga 1.24 -2.65 -0.28", "Ga -0.94 -0.36 0.02"], "next_state_found": {"method": "HSE06, with r²SCAN's change to the finer mesh in its energy", "higher_by_eV": {"HSE06": 0.1}, "net_spin_μB": 0, "structure": "One Ga lies between the sites, with 3 As at 2.57 to 2.88 Å and 2 Ga at 2.66 to 2.67 Å. One C lies on a 4-fold site of As, with 4 Ga at 1.98 to 2.06 Å. A 4-fold site of As is empty, 1.42 Å from the Ga and 4.08 Å from the C. A 4-fold site of Ga is empty, 1.13 Å from the Ga and 4.77 Å from the C. The two empty sites are 2.45 Å apart. Those two atoms are 4.60 Å apart."}}, {"method": "HSE06, with r²SCAN's change to the finer mesh in its energy", "charge": -3, "stable_for_fermi_levels_eV": null, "net_spin_μB": 1, "structure": "One C lies on a 4-fold site of As, with 4 Ga at 2.02 to 2.05 Å. A 4-fold site of As is empty, 4.06 Å from the C. Of the host's other atoms, these have drawn together: Ga–Ga from 4.01 to 2.84 Å and Ga–Ga from 4.01 to 2.80 Å. Its largest moments, in μB, are 0.14 on Ga, 0.12 on Ga and 0.10 on Ga.", "energy_eV": {"HSE06": 9473.085}, "of_which_Kumagai_Oba_correction_eV": 1.041}], "search": {"charges_tried": [-4, -3, -2, -1, 0, 1, 2, 3, 4], "r2SCAN_relaxations_in_the_small_cell": 406, "r2SCAN_relaxations_in_the_main_cell": 82, "HSE06_relaxations": 23}, "host_crystal": {"lattice": "relaxed in r²SCAN", "primitive_cell_Å": ["2.8335 -2.8335 0.0000", "-2.8335 0.0000 -2.8333", "2.8335 2.8335 0.0000"], "atoms_Å": ["Ga 0.0000 0.0000 0.0000", "As 1.4167 -1.4167 -1.4167"], "static_permittivity_in_r2SCAN_xx_yy_zz": [13.6, 13.6, 13.6], "supercells": {"small": {"atoms": 64, "nearest_image_Å": 11.3}, "main": {"atoms": 216, "nearest_image_Å": 17.0, "matrix": [[3, 6, 3], [3, 0, 3], [3, 0, -3]], "k_point": [0.23, -0.23, -0.25]}, "large": {"atoms": 440, "nearest_image_Å": 23.7}}}, "notes_on_the_results": {"notes_with_values_in_HSE06_unless_they_name_another_method": ["In r²SCAN, at some Fermi levels, the atoms of v_As are lower as another defect of charge -3, which isn't counted. There: One Ga lies on a 4-fold site of As, with 3 Ga at 2.39 to 2.40 Å. A 4-fold site of Ga is empty, 2.54 Å from the Ga."]}, "run_times": ["search of many r²SCAN relaxations, four at a time, in the small cell, 14 runs (63 to 64 atoms): 1,247 to 2,075 s each on 16 vCPUs (AMD EPYC).", "r²SCAN relaxation, in the main cell: 72 s on 32 vCPUs (AMD EPYC).", "r²SCAN relaxation, in the main cell, 83 runs: 7 to 30 s each on one H100.", "HSE06 band edges, in the primitive cell (2 atoms): 15 s on 32 vCPUs (AMD EPYC).", "r²SCAN band edges, in the primitive cell, 2 runs (2 atoms): 6 to 25 s each on 32 vCPUs (AMD EPYC).", "HSE06 relaxation, in the main cell, 24 runs: 16 to 74 s each on one H100.", "r²SCAN single point, in the main cell on 2×2×2 k-points: 273 s on 32 vCPUs (AMD EPYC).", "r²SCAN single point, in the main cell on 2×2×2 k-points, 26 runs: 11 to 20 s each on one H100.", "r²SCAN single point, in the main cell, 12 runs: 5 to 9 s each on one H100.", "r²SCAN relaxation, in the large cell, 5 runs: 14 to 44 s each on one H100."]}